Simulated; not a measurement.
{"formula": "BaPb2Te3", "space_group": "Immm", "property": "effective masses", "method": {"name": "r²SCAN+rVV10 without spin–orbit coupling or phonons, as the bare bands' conductivity masses, averaged over each edge's carriers at 300 K", "program": "The DFT code and BoltzTraP2 26.3.1", "known_error": "In our tests on two lead chalcogenides, of whose gaps spin–orbit coupling takes much, masses without it were about four times the measured ones or more."}, "notes": ["A carrier's mass is the harmonic mean over directions.", "The distance to the next band is the least at one k-point, among the states within 0.1 eV of the edge.", "Coordinates of k are in the reciprocal axes of the conventional cell.", "The remaining notes are on the crystal's structure and ground state.", "Without spin–orbit coupling, the gap in r²SCAN+rVV10 of a compound of Pb, Bi or Po can be far wider than the real one, as it is in PbTe and Bi₂Te₃.", "With spin–orbit coupling a gap in r²SCAN+rVV10 is usually too narrow, so it needn't be nearer the real one than the gap without."], "caution": "Some of these results are doubtful; see the notes after them.", "values": {"electron_mass_mₑ": 0.19, "electron_masses_by_direction_mₑ": {"along b": 0.072, "along a": 0.72, "along c": 2.1}, "electron_density_of_states_mass_mₑ": 0.81, "effective_density_of_conduction_states_at_300_K_per_cm3": 1.8e+19, "conduction_bottom_at": "zone-boundary point k = (0.5, 0.5, 0)", "distance_to_the_next_conduction_band_eV": 0.13, "hole_mass_mₑ": 0.33, "hole_masses_by_direction_mₑ": {"along a": 0.2, "along c": 0.37, "along b": 0.77}, "hole_density_of_states_mass_mₑ": 0.56, "effective_density_of_valence_states_at_300_K_per_cm3": 1e+19, "valence_top_at": "zone-boundary point k = (0, 0, 1)", "distance_to_the_next_valence_band_eV": 0.15}, "structure": {"cell": {"a": 4.703, "b": 6.689, "c": 14.204}, "sites": [["Ba", "2a", 0, 0, 0], ["Pb", "4i", 0, 0, 0.3346], ["Te", "2d", 0.5, 0, 0.5], ["Te", "4j", 0.5, 0, 0.1782]], "relaxed_in": "r²SCAN+rVV10", "starting_structure": "a calculated one from the Alexandria database"}, "ground_state": {"method": "r²SCAN+rVV10", "program": "dft", "energy_above_hull_meV_per_atom": 30, "magnetic_order": "none"}, "notes_on_the_results": {"notes": ["Spin–orbit coupling, which is left out, takes much of HSE06's gap, so the real masses may be far from these, and even several times lighter.", "A check of the slopes at some points suggests that the interpolation makes the holes about 11% too heavy."]}, "run_times": {"this_property": ["r²SCAN+rVV10 single point with band energies (6 atoms, 48 k-points, bands at 48 k-points): 18 s on 4 vCPUs (Intel Xeon).", "r²SCAN+rVV10 single point with band energies, 5 runs (6 atoms, 48 k-points): from 10 s (bands at 257 k-points) to 22 s (bands at 271 k-points) on 16 vCPUs (Intel Xeon), summing to 69 s.", "BoltzTraP2, band interpolation and Boltzmann transport (6 atoms, 5 bands, 801 irreducible k-points): 29 s on 4 vCPUs (AMD EPYC).", "Together these used 22 vCPU-minutes."]}}